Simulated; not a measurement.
{"material": "amorphous Sn₆₅Zn₂₅Ga₁₀ oxide", "nominal_atomic_percent": {"Ga": 3.7, "O": 62.96, "Sn": 24.07, "Zn": 9.26}, "how_its_cells_were_made": "The learned potential PET-MAD-S 1.6 cooled 6 melts of about 100 atoms (starting temperature 3300 to 3600 K) at 72 to 79 K/ps, with its pressure corrected to DFT's, to 45% of their starting temperature, and then to 300 K in a few ps. VASP, in r²SCAN+rVV10 without spin, then relaxed each glass's atoms and volume at 0 K. Springs kept the hot anions from pairing. So fast a quench leaves more disorder than a real glass has, and the composition may really crystallise or unmix.", "cell": "Number 2 of 6. One cell's values scatter about the glass's.", "atoms_in_the_cell": {"Ga": 4, "O": 63, "Sn": 24, "Zn": 9}, "structure": {"method": "A learned potential's quench, last relaxed in r²SCAN+rVV10 by our DFT code.", "cubic_cell_side_angstrom": 10.687, "positions_angstrom": {"Ga": [[6.04, 1.95, 4.36], [4.21, 9.93, 10.48], [7.29, 0.0, 7.09], [1.54, 7.19, 1.3]], "O": [[8.33, 9.54, 0.64], [7.87, 6.62, 3.01], [2.53, 4.4, 8.93], [2.79, 1.8, 8.23], [9.46, 4.74, 4.86], [1.27, 2.97, 0.36], [3.85, 10.34, 2.35], [4.14, 3.14, 0.42], [9.96, 1.36, 4.64], [6.25, 5.2, 1.16], [8.97, 8.61, 8.55], [9.89, 1.37, 10.43], [6.42, 9.06, 7.59], [2.12, 5.26, 4.38], [3.23, 7.31, 7.74], [1.68, 2.73, 5.5], [7.22, 0.84, 5.27], [7.21, 3.41, 4.34], [2.96, 2.39, 3.21], [9.13, 6.61, 0.19], [0.29, 3.39, 2.95], [8.55, 7.11, 6.35], [6.0, 8.35, 4.88], [1.23, 9.47, 6.89], [8.57, 1.22, 2.25], [2.66, 8.53, 0.15], [8.83, 9.81, 6.02], [4.95, 7.43, 2.44], [1.25, 5.99, 10.58], [6.7, 6.58, 9.81], [5.72, 6.52, 7.21], [0.75, 10.22, 9.4], [0.05, 6.5, 2.36], [7.42, 3.0, 10.0], [5.94, 1.15, 7.79], [5.01, 4.89, 3.8], [5.47, 3.96, 8.41], [8.6, 5.67, 8.49], [4.81, 2.37, 5.62], [5.63, 8.93, 0.29], [0.62, 7.43, 5.4], [3.24, 4.69, 6.57], [2.75, 0.54, 0.34], [8.53, 4.05, 1.72], [9.3, 8.81, 3.57], [6.94, 9.94, 3.0], [5.45, 0.81, 0.15], [0.25, 2.27, 8.2], [3.71, 9.87, 8.7], [9.76, 4.05, 10.03], [0.51, 7.48, 8.37], [8.26, 3.22, 7.02], [8.5, 0.56, 8.46], [0.42, 5.0, 7.37], [1.52, 10.4, 3.99], [3.46, 7.37, 5.19], [2.73, 5.7, 1.82], [3.79, 9.88, 5.91], [5.82, 1.75, 2.56], [4.04, 5.99, 10.17], [0.64, 0.93, 2.03], [2.24, 8.12, 2.94], [0.26, 8.75, 1.09]], "Sn": [[1.77, 3.38, 7.36], [9.99, 2.56, 1.4], [2.1, 8.92, 5.1], [6.96, 4.82, 2.99], [4.23, 5.45, 8.2], [5.35, 7.0, 0.56], [8.64, 10.63, 4.08], [1.43, 1.44, 9.7], [4.0, 1.63, 1.71], [1.82, 9.92, 1.91], [8.99, 2.51, 8.78], [1.14, 1.72, 3.88], [10.51, 5.82, 9.27], [7.88, 4.94, 10.59], [10.12, 8.45, 6.77], [6.99, 0.3, 1.36], [4.86, 8.25, 6.5], [9.49, 10.07, 9.82], [2.08, 8.71, 8.77], [3.65, 6.33, 3.47], [0.28, 5.21, 3.77], [9.23, 7.79, 1.83], [7.41, 7.34, 8.11], [2.67, 4.5, 0.22]], "Zn": [[9.15, 5.13, 6.68], [5.17, 9.2, 3.32], [3.54, 3.61, 4.8], [4.1, 0.67, 7.25], [1.9, 6.18, 6.34], [8.91, 2.85, 5.16], [5.52, 2.47, 9.65], [6.19, 2.95, 6.95], [7.77, 7.73, 4.63]]}}, "density": {"method": "The volume that VASP's r²SCAN+rVV10 gave after the learned potential's quench.", "known_error": "It was 4% from the measured density (root mean square) in 45 oxide glasses and dense films.", "g_per_cm3": 6.43}, "thermal_conductivity": {"method": "Calculated by the harmonic theory of Allen and Feldman, in r²SCAN+rVV10 without spin, by our plane-wave PAW DFT code. That relaxed the cell's atoms again at its volume, to 0.003 eV/Å, and found its force constants by perturbation theory, at 500 eV and Γ. They were interpolated to 4×4×4 wavevectors, with the long-ranged forces of the Born charges. A mode's diffusivity sums its couplings to the others by the heat flux, and we gave that sum's delta function a Gaussian's standard deviation of 1.1 meV, which is four spacings of the lower half of the modes. The modes have Bose–Einstein statistics, and the structure is frozen at every temperature. Anharmonicity, the long free paths of sound waves, any electrons' heat and a film's interfaces are left out.", "known_error": "It usually reads low, and it failed its check on films. For about 55 bulk oxide glasses at room temperature, it gave a median 0.8 of the measured value, and 0.65 to 1.1 for eight in ten. About a quarter of those were measured as diffusivities, which we multiplied by our own heat capacities. For 19 oxide and nitride films the median was 0.8 too, but that range was 0.5 to 1.6, and it predicted the changes between one laboratory's films no better than assuming none. In–Zn and In–Ga–Zn oxides read 0.45 to 0.75, and no oxide of Hf or Zr could be checked. Other temperatures are nearly unchecked, and the cold values can be much lower still, as Si₃N₄'s was at 100 K.", "at_300_k_w_per_m_k": 0.844, "along_x_y_and_z_at_300_k_w_per_m_k": [0.852, 0.846, 0.834], "by_temperature_w_per_m_k": {"100 K": 0.452, "150 K": 0.611, "200 K": 0.719, "250 K": 0.793, "300 K": 0.844, "400 K": 0.907, "500 K": 0.941, "600 K": 0.961}}, "dielectric_response": {"method": "Perturbation theory in r²SCAN+rVV10 by our DFT code, on a shifted 2×2×2 mesh, with the ions' part from the harmonic modes at Γ. One soft mode can dominate that part in a cell.", "known_error": "These weren't themselves checked against measurements. In 356 oxide cells both constants were a median 2% above those of a method in VASP, whose static constant erred by about 25% against measured oxides. That one was 1.6 to 1.8 times too high for five of nine films with much La or Zr, and only 0.4 to 0.6 of the four highest measured constants, those of Nb₂O₅, SrTa₂O₆, LaLuO₃ and a bismuth borate.", "electronic_dielectric_constant": 4.31, "static_dielectric_constant": 15.4, "mean_born_charges_e": {"Ga": 3.11, "O": -2.09, "Sn": 4.11, "Zn": 2.28}}, "run_times": ["r²SCAN+rVV10 relaxation, perturbation theory with a field and Allen–Feldman sums in our DFT code (100 atoms): 609 s on 16 vCPUs (AMD EPYC)."]}